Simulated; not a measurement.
{"formula": "Nd2Zn17", "space_group": "R-3m", "property": "orbital make-up of the electronic states", "method": {"name": "r²SCAN, with Löwdin's projections of the states", "program": "our DFT code", "known_error": "In our tests on 61 crystals, our DFT code and VASP agreed within 0.05 eV on a centre and 1 point on a share nine times in ten, but another choice of orbitals often changes a share by 10 to 60% of itself, and typically moves a centre by 0.1 eV, or by 0.3 for an early metal's d and 0.7 for a metal's p."}, "notes": ["Our DFT code projects the states on free atoms' orbitals, made orthogonal by Löwdin's method, and our own script averages over energy, so counts and shares are approximate.", "A shell's centre is the mean energy of the middle 80% of its filled states, over all its element's atoms, and its marks are the means around their 10% and 90% points. Its count includes its share of the bonds, so a formally empty shell has one too.", "In our tests against measurement (in arXiv:1505.05245 and arXiv:2007.11150), r²SCAN put the d states of Zn and Cd 1.6 to 3.2 eV too high.", "Energies are from the Fermi level, and states are counted down to −17 eV. A shell may have gaps between its marks, so its centre is a mean and needn't be a level. Weight in a distant band can pull a mark far out, and the centre too.", "Densities of states are of both spins, and are converged to about 5%, except beside narrow peaks and in dips. Those at the Fermi level are averaged over about 0.1 eV, so beside a steep edge they take in its tail.", "The d shell of Nd is wide enough to take in part of the neighbours' states, so its weight in the filled states and at the Fermi level can be too high.", "The remaining notes are on the crystal's structure and ground state.", "Nd is calculated as trivalent, with its 4f electrons held in the core, so their moment and levels are left out. Its PAW file is pslibrary's, regenerated with an added f projector that was set by agreement with VASP."], "caution": "Some of these results are doubtful; see the notes after them.", "structure": {"cell": {"a": 8.937, "c": 13.08}, "sites": [["Nd", "6c", 0, 0, 0.3357], ["Zn", "6c", 0, 0, 0.0983], ["Zn", "9d", 0.5, 0, 0.5], ["Zn", "18f", 0.2918, 0, 0], ["Zn", "18h", 0.1633, 0.8367, 0.488]], "relaxed_in": "r²SCAN", "starting_structure": "a measured one from the Crystallography Open Database"}, "values": {"filled_shells": {"Nd 5d": {"electrons_per_atom": 3.3, "centre_eV": -2.07, "lower_mark_eV": -6.5, "upper_mark_eV": -0.4}, "Zn 3d": {"electrons_per_atom": 10.0, "centre_eV": -7.7, "lower_mark_eV": -8.4, "upper_mark_eV": -7.1}}, "states_at_the_fermi_level_per_eV_per_atom": 0.2, "mean_states_per_eV_per_atom_in_ranges_from_the_fermi_level": {"−1.5 to 0 eV": 0.34, "−0.3 to 0 eV": 0.26, "0 to 0.3 eV": 0.18, "0 to 1.5 eV": 0.2}, "shares_at_the_fermi_level_percent": {"Nd 5d": 33, "Zn 3d": 2, "the rest": 65}, "states_at_the_fermi_level_per_eV_per_atom_of_its_element": {"Nd 5d": 0.64, "Zn 3d": 0.005}}, "ground_state": {"method": "r²SCAN", "program": "our DFT code", "energy_above_hull_meV_per_atom": 0, "magnetic_order_without_4f_moments": "none"}, "notes_on_the_results": {"notes": ["Within 1.5 eV of the Fermi level the density of states, per eV and atom and averaged over about 0.1 eV, is highest (0.46) at −1.20 eV. Within 1.5 eV of the Fermi level it is lowest (0.16) at +0.70 eV.", "The rest of the states lies in shells that aren't named, such as most elements' outer s, or in no orbital, as between the atoms. At the Fermi level it is so large that the named shells are a poor description. Most metals' empty p shells aren't projected on, so their neighbours' counts and shares take in part of that weight."]}, "run_times": {"this_property": ["Our DFT code, r²SCAN single point with density of states (19 atoms, 6×6×6 k-mesh, 10×10×10 k-mesh for the density of states): 40 s on 16 vCPUs (AMD EPYC)."]}}